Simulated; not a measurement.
{"formula": "Cu2Al2Se3S", "space_group": "C2", "property": "point defect", "of": {"defect": "Cu vacancy"}, "method": {"name": "HSE06 supercell at one k-point, with the atoms held where r²SCAN left them after a search in PBEsol, and corrected for its size", "program": "VASP 6.6.1, with our DFT code for the band gap and the permittivities, and pydefect 0.10.1 for the correction", "known_error": "This sort of defect wasn't checked systematically, but donors' levels deeper than 0.1 eV were 0.3 eV from measured ones on average, and anion vacancies' 0.5 eV."}, "notes": ["Charges from +1 to −1 were calculated, in a supercell of 48 atoms whose images lie 10.3 Å apart. There, at one mean-value k-point, away from Γ, VASP relaxed six defect structures with PBEsol, and then, with r²SCAN, the best at each charge that the defect held. A relaxation stops, often at its first step in the second functional, once it is predicted to gain under 4 meV more in the first or 8 meV in the second, and that gain is counted. One that runs out of steps may have up to 50 meV left. The size correction (after Kumagai and Oba) uses a static permittivity of 8.5 to 8.9 by axis.", "The remaining notes are on the crystal's structure and ground state.", "r²SCAN puts Cu's and Ag's filled d levels too high, so such a compound's gap is typically 0.6 to 1.1 eV too narrow, and can close."], "caution": "Some of these results are doubtful; see the notes after them.", "structure": {"cell": {"a": 12.183, "b": 5.52, "c": 5.516, "beta": 116.53}, "sites": [["Cu", "4c", 0.1179, 0, 0.8519], ["Al", "4c", 0.1227, 0.4793, 0.3787], ["Se", "2a", 0, 0.7332, 0], ["Se", "4c", 0.2502, 0.7341, 0.7502], ["S", "2b", 0, 0.2471, 0.5]], "relaxed_in": "r²SCAN", "starting_structure": "a calculated one from the Open Quantum Materials Database"}, "values": {"host_band_gap_eV": 2.46, "stable_charges": [0, -1], "transition_levels": [{"charges": "0/-1", "above_valence_band_eV": 0.12, "below_conduction_band_eV": 2.34, "kind": "shallow acceptor"}]}, "ground_state": {"method": "r²SCAN", "program": "our DFT code", "energy_above_hull_meV_per_atom": 4, "magnetic_order": "none"}, "notes_on_the_results": {"notes": ["VASP then ran HSE06 on two of the defect's structures and on the perfect cell, with the atoms held. Those are the states that were stable in r²SCAN or might become so, and the hybrid hasn't tested any other charge. The valence-band top is the perfect cell's highest level, moved by r²SCAN's step from its k-point to the true top, and the gap of 2.5 eV is HSE06's by our DFT code.", "As the Fermi level rises through the gap, the defect's charge goes from 0 to −1. (0/−1) is shallow: no deeper state of its hole was found, and a hydrogen-like model with a calculated band mass of 0.65 free-electron masses binds it by roughly 0.12 eV. No positive state was found to be stable in the gap.", "Counting from the valence-band top, the study from r²SCAN's energies, in the same gap, has (0/−1) shallow, about 0.12 eV from the valence-band top by a hydrogen-like model.", "At a charge of −1, its nearest S (at first 2.28 Å away) moves by under 0.05 Å on average, and its 3 nearest Se (at first 2.43 Å away) move about 0.1 Å inwards.", "In HSE06 some of the charge is in a band at a charge of 0, so that state is left out.", "These further numbers aren't settled. A state at a charge of 0 isn't counted, since some of the charge is in a band. If it is counted, then by HSE06's own states, at 0 and −1, (0/−1) lies 0.09 eV above the valence-band top. The energy of so spread a hole depends on the cell. At its one k-point, the perfect crystal's highest filled level lies 0.21 eV below the valence-band top, and the hole gains up to 0.13 eV by exchange with itself.", "A shallow level's depth isn't the hybrid's own, since the model takes its mass and permittivity from the study in r²SCAN. HSE06 often makes so wide a gap too narrow, by a few tenths of an eV or, in the widest, by over 2 eV, so levels may lie further from one edge or both than is given, and one just inside the true gap may be missed."]}, "run_times": {"this_property": ["Our DFT code, r²SCAN single point (8 atoms, 60 k-points): 9 s on 4 vCPUs (Intel Xeon).", "Our DFT code, HSE06 single point with band energies (8 atoms, 60 k-points, bands at 2 k-points): 64 s on 16 vCPUs (AMD EPYC).", "Our DFT code, r²SCAN single point with band energies (8 atoms, 135 k-points, bands at 4 k-points): 18 s on 4 vCPUs (Intel Xeon 6975P-C).", "Our DFT code, r²SCAN DFPT Γ-point phonons, permittivity and Born charges with their ground state (8 atoms, 96 k-points, further k-points of its own for the field's response): 1.9 min on 4 vCPUs (AMD EPYC 9R45).", "pydefect, finite-size charge corrections, 6 runs: 2 s each on 4 vCPUs (AMD EPYC), summing to 12 s.", "Its runs, timed or not, include those on the perfect crystal, and the semilocal search for the defect's structures."]}}